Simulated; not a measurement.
{"formula": "ScPtP", "space_group": "Pnma", "property": "orbital make-up of the electronic states", "method": {"name": "r²SCAN, with Löwdin's projections of the states", "program": "our DFT code", "known_error": "In our tests on 61 crystals, our DFT code and VASP agreed within 0.05 eV on a centre and 1 point on a share nine times in ten, but another choice of orbitals often changes a share by 10 to 60% of itself, and typically moves a centre by 0.1 eV, or by 0.3 for an early metal's d and 0.7 for a metal's p."}, "notes": ["Our DFT code projects the states on free atoms' orbitals, made orthogonal by Löwdin's method, and our own script averages over energy, so counts and shares are approximate.", "A shell's centre is the mean energy of the middle 80% of its filled states, over all its element's atoms, and its marks are the means around their 10% and 90% points. Its count includes its share of the bonds, so a formally empty shell has one too.", "Energies are from the Fermi level, and states are counted down to −12 eV, or −17 for Sc 3d and P 3p. A shell may have gaps between its marks, so its centre is a mean and needn't be a level. Weight in a distant band can pull a mark far out, and the centre too.", "Densities of states are of both spins, and are converged to about 5%, except beside narrow peaks and in dips. Those at the Fermi level are averaged over about 0.1 eV, so beside a steep edge they take in its tail.", "The rest of the states lies in shells that aren't named, such as most elements' outer s, or in no orbital, as between the atoms. Most metals' empty p shells aren't projected on, so their neighbours' counts and shares take in part of that weight.", "The d shell of Sc is wide enough to take in part of the neighbours' states, so its weight in the filled states and at the Fermi level can be too high.", "These states are calculated without spin–orbit coupling, which would split Pt 5d."], "caution": "The crystal's structure or ground state is in some doubt; see the notes after the results.", "structure": {"cell": {"a": 6.675, "b": 3.829, "c": 7.412}, "sites": [["Sc", "4c", 0.032, 0.25, 0.1817], ["Pt", "4c", 0.1557, 0.25, 0.5596], ["P", "4c", 0.2424, 0.25, 0.8742]], "relaxed_in": "r²SCAN", "starting_structure": "a calculated one from the Materials Project"}, "values": {"filled_shells": {"Sc 3d": {"electrons_per_atom": 2.0, "centre_eV": -3.13, "lower_mark_eV": -8.2, "upper_mark_eV": -0.8}, "Pt 5d": {"electrons_per_atom": 8.8, "centre_eV": -4.39, "lower_mark_eV": -6.6, "upper_mark_eV": -2.0}, "P 3p": {"electrons_per_atom": 3.9, "centre_eV": -4.97, "lower_mark_eV": -7.5, "upper_mark_eV": -1.4}}, "states_at_the_fermi_level_per_eV_per_atom": 0.054, "mean_states_per_eV_per_atom_in_ranges_from_the_fermi_level": {"−1.5 to 0 eV": 0.38, "−0.3 to 0 eV": 0.086, "0 to 0.3 eV": 0.063, "0 to 1.5 eV": 0.51}, "shares_at_the_fermi_level_percent": {"Sc 3d": 62, "Pt 5d": 16, "P 3p": 9, "the rest": 13}, "states_at_the_fermi_level_per_eV_per_atom_of_its_element": {"Sc 3d": 0.1, "Pt 5d": 0.026, "P 3p": 0.014}}, "ground_state": {"method": "r²SCAN", "program": "our DFT code", "energy_above_hull_meV_per_atom": 0, "magnetic_order": "none"}, "notes_on_the_results": {"notes": ["Within 1.5 eV of the Fermi level the density of states, per eV and atom and averaged over about 0.1 eV, is highest (0.83) at the upper end of that range. Within 1.5 eV of the Fermi level it is lowest (0.044) at +0.05 eV.", "The remaining notes are on the crystal's structure and ground state.", "Learned potentials relaxed some other structures of this formula and put them higher, and DFT didn't calculate them, so one may still be lower."]}, "run_times": {"this_property": ["Our DFT code, r²SCAN single point with density of states (12 atoms, 270 k-points, 1,530-point k-mesh for the density of states): 18 s on 16 vCPUs (AMD EPYC)."]}}